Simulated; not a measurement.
{"formula": "ScVP", "space_group": "P4/nmm", "property": "surface energy and work function", "of": {"face": "(0 0 1)", "termination": "Sc, with P at 0.80 Å beneath it as cut"}, "method": {"name": "r²SCAN on a slab", "program": "dft", "known_error": "In our r²SCAN tests, work functions were 0.2 eV too low on average and up to 0.7 (37 faces of 16 crystals), and five elements' mean surface energies within 21% of measurement; compounds' are untested."}, "notes": ["The surface stress is rough: in our test on one face of a metal, it went from 0.8 to 1.9 N/m with the mesh and the thickness.", "The cut breaks 30.6 Sc–Sc (3.24 Å) and 15.3 Sc–P (2.78 Å) bonds per nm², for the two new faces together.", "The slab is bare and stoichiometric. A learned potential (PET-OMat) chose its cut and starting positions, from which r²SCAN relaxed it. A reconstruction may have been missed, and no other thickness was tried."], "caution": "The crystal's structure or ground state is in some doubt; see the notes after the results.", "structure": {"origin_choice": 2, "cell": {"a": 3.618, "c": 6.997}, "sites": [["Sc", "2c", 0.25, 0.25, 0.3585], ["V", "2a", 0.75, 0.25, 0], ["P", "2c", 0.25, 0.25, 0.7558]], "relaxed_in": "r²SCAN", "starting_structure": "a calculated one from the Alexandria database", "slab": {"atoms": 12, "thickness_A": 14.0, "surface_cell": {"a": 3.62, "b": 3.62, "gamma": 90.0}}}, "values": {"surface_energy_J_per_m2": 1.49, "work_function_eV": 2.91, "tensile_surface_stress_averaged_over_directions_N_per_m": 0.4, "outer_atoms_move_out_from_slab_middle_A": {"Sc": -0.09}}, "ground_state": {"method": "r²SCAN", "program": "dft", "energy_above_hull_meV_per_atom": 0, "magnetic_order": "none"}, "notes_on_the_results": {"notes": ["The remaining notes are on the crystal's structure and ground state.", "Learned potentials relaxed some other structures of this formula and put them higher, and DFT didn't calculate them, so one may still be lower."]}, "run_times": {"this_property": ["The learned potential PET-OMat, first guess at the structure, which DFT may not use (6 atoms): 8 s on 4 vCPUs (Intel Xeon).", "The learned potential PET-OMat, screening and relaxations of candidate slabs, 3 runs (at most 112 atoms): from 41 s (1 face) to 1.9 min (12 faces) on 16 vCPUs (AMD EPYC), summing to 3.3 min.", "r²SCAN relaxation in a fixed cell, 4 runs (cell with vacuum): from 14 s (12 atoms, 100 k-points, 5 steps) to 2.6 min (60 atoms, 30 k-points, 6 steps) on 16 vCPUs (AMD EPYC), summing to 4.1 min.", "r²SCAN single point, 4 runs: from 14 s (6 atoms, 2,250 k-points) to 31 s (6 atoms, 2,205 k-points) on 4 vCPUs (AMD EPYC), summing to 90 s.", "r²SCAN single point, 4 runs: from 23 s (24 atoms, 120 k-points, cell with vacuum) to 2.3 min (60 atoms, 60 k-points, cell with vacuum) on 16 vCPUs (AMD EPYC), summing to 4.0 min.", "Together these used 3.2 vCPU-hours.", "These runs were for 4 cuts of its faces together."]}}